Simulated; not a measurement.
{"formula": "K2HgBr2F2", "space_group": "I4/mmm", "property": "effective masses", "method": {"name": "r²SCAN+rVV10 without spin–orbit coupling or phonons, as the bare bands' conductivity masses, averaged over each edge's carriers at 300 K", "program": "The DFT code and BoltzTraP2 26.3.1", "known_error": "In our tests against HSE06 with spin–orbit coupling, r²SCAN's mean masses were 8% off for the electrons of 12 semiconductors and 13% off for the holes of nine, which were mostly too light."}, "notes": ["A carrier's mass is the harmonic mean over directions.", "The distance to the next band is the least at one k-point, among the states within 0.1 eV of the edge.", "Spin–orbit coupling on its heavy atoms can change the masses markedly.", "Coordinates of k are in the reciprocal axes of the conventional cell.", "The remaining notes are on the crystal's structure and ground state.", "The gap of a halide in r²SCAN+rVV10 is typically 25 to 35% too narrow, by our tests."], "structure": {"cell": {"a": 4.679, "c": 15.554}, "sites": [["K", "4e", 0, 0, 0.3864], ["Hg", "2a", 0, 0, 0], ["Br", "4e", 0, 0, 0.1696], ["F", "4c", 0, 0.5, 0]], "relaxed_in": "r²SCAN+rVV10", "starting_structure": "a calculated one from the Alexandria database"}, "values": {"electron_mass_mₑ": 0.51, "electron_masses_by_direction_mₑ": {"in the ab plane": 0.61, "along c": 0.39}, "electron_density_of_states_mass_mₑ": 0.51, "effective_density_of_conduction_states_at_300_K_per_cm3": 9.2e+18, "conduction_bottom_at": "Γ", "distance_to_the_next_conduction_band_eV": 3.77, "hole_mass_mₑ": 2.8, "hole_masses_by_direction_mₑ": {"in the ab plane": 2.0, "along c": 14}, "hole_density_of_states_mass_mₑ": 9.2, "effective_density_of_valence_states_at_300_K_per_cm3": 7e+20, "valence_top_at": "zone-boundary point k = (0.5, 0.5, 0.5)", "distance_to_the_next_valence_band_eV": 0.42}, "ground_state": {"method": "r²SCAN+rVV10", "program": "dft", "energy_above_hull_meV_per_atom": 4, "magnetic_order": "none"}, "run_times": {"this_property": ["r²SCAN+rVV10 single point with band energies, 2 runs (7 atoms, 75 k-points): 7 s (bands at 48 k-points) and 7 s (bands at 16 k-points) on 4 vCPUs (Intel Xeon).", "r²SCAN+rVV10 single point with band energies, 4 runs (7 atoms, 75 k-points): from 6 s (bands at 258 k-points) to 14 s (bands at 320 k-points) on 16 vCPUs (Intel Xeon), summing to 39 s.", "BoltzTraP2, band interpolation and Boltzmann transport (7 atoms, 3 bands, 490 irreducible k-points): 16 s on 4 vCPUs (Intel Xeon).", "Together these used 12 vCPU-minutes."]}}